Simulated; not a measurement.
{"formula": "C6H6BrFeNO3S2", "space_group": "P2_1/c", "property": "Mössbauer parameters", "of": {"nucleus": "57Fe"}, "method": {"name": "r²SCAN+rVV10", "program": "dft", "known_error": "In our tests its isomer shifts missed 37 measured ones by 0.07 mm/s on average, and its splittings were typically a quarter off, but far more in FeSi, FeP and FeSe and where d orbitals are nearly degenerate."}, "notes": ["The parameters are for atoms at rest. Velocities are for the γ ray of 14.41 keV. The splitting has the sign of eQVzz, for the excited level's tabulated quadrupole moment Q of +160 mb (Stone, IAEA, INDC(NDS)-0833, 2021).", "The isomer shift is against α-iron, at room temperature, from the density at the nucleus by a straight line that is fitted to the measured shifts of 37 sites.", "The remaining notes are on the crystal's structure and ground state.", "In a crystal of molecules, the gap in r²SCAN+rVV10 was typically 35 to 45% narrower than by G₀W₀ in our tests."], "values": {"sites": {"Fe": {"isomer_shift_mm_per_s": -0.14, "quadrupole_splitting_mm_per_s": 0.47, "Vzz_1e21_V_per_m2": 2.79, "asymmetry": 0.29, "Vzz_axis": "at 19° to its shortest bond (to C)"}}}, "structure": {"cell": {"a": 6.194, "b": 11.575, "c": 15.299, "beta": 104.57}, "sites": [["N", "4e", 0.196, 0.2012, 0.0388], ["H", "4e", 0.055, 0.0654, 0.097], ["H", "4e", 0.0893, 0.6999, 0.4118], ["H", "4e", 0.1047, 0.6161, 0.5103], ["H", "4e", 0.174, 0.1616, 0.9033], ["H", "4e", 0.3258, 0.0611, 0.9835], ["H", "4e", 0.4473, 0.1962, 0.9689], ["Fe", "4e", 0.4554, 0.0125, 0.6875], ["C", "4e", 0.0028, 0.1419, 0.0548], ["C", "4e", 0.267, 0.5727, 0.1085], ["C", "4e", 0.2764, 0.2051, 0.5849], ["C", "4e", 0.2919, 0.3473, 0.4694], ["C", "4e", 0.3002, 0.0702, 0.3108], ["C", "4e", 0.3963, 0.5515, 0.2844], ["O", "4e", 0.1394, 0.6248, 0.0568], ["O", "4e", 0.1405, 0.1199, 0.3094], ["O", "4e", 0.3601, 0.5887, 0.3483], ["S", "4e", 0.1715, 0.1479, 0.6691], ["S", "4e", 0.4979, 0.1271, 0.5689], ["Br", "4e", 0.294, 0.6395, 0.6992]], "relaxed_in": "r²SCAN+rVV10", "starting_structure": "a measured one from the Crystallography Open Database"}, "ground_state": {"method": "r²SCAN+rVV10", "program": "dft", "energy_above_hull_meV_per_atom": 263, "magnetic_order": "none"}, "notes_on_the_results": {"notes": ["By Löwdin's projections, Fe's d orbitals hold 6.83 electrons, and dxy + dx²−y² − (dxz + dyz)/2 − dz² is +0.01, with z along the axis of Vzz. These counts move charge from anions to cations, so they compare only between sites with like neighbours, and to about 0.03 electron. A positive imbalance makes Vzz more positive, but uneven p orbitals, which aren't counted, often outweigh it.", "The remaining notes are on the crystal's structure and ground state.", "Its volume ends 7% smaller than in the measured structure from which it began. The calculation leaves out thermal and zero-point expansion."]}, "run_times": {"this_property": ["r²SCAN+rVV10 single point with electric field gradients (80 atoms, 40 k-points): 57 s on 16 vCPUs (Intel Xeon).", "r²SCAN+rVV10 single point (80 atoms, 40 k-points): 56 s on 16 vCPUs (Intel Xeon).", "Together these used 30 vCPU-minutes."]}}